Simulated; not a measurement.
{"formula": "NaNdTiO4", "space_group": "P4/nmm", "property": "point defect", "of": {"defect": "Ti on Nd's site"}, "method": {"name": "r²SCAN supercell at one k-point, searched from several starting structures in PBEsol, corrected for its size, and set against HSE06's band edges", "program": "VASP 6.6.1, with our DFT code for the band edges and the permittivity, and pydefect 0.10.1 for the correction"}, "notes": ["Charges from +1 to −1 were calculated, in a supercell of 112 atoms whose images lie 10.5 Å apart. There, at one mean-value k-point, away from Γ, VASP relaxed twelve defect structures with PBEsol, and then, with r²SCAN, the best at each charge that the defect held. A relaxation stops, often at its first step in the second functional, once it is predicted to gain under 4 meV more in the first or 8 meV in the second, and that gain is counted. One that runs out of steps may have up to 50 meV left. The size correction (after Kumagai and Oba) uses a static permittivity of 11 to 29 by axis.", "Only the nearest neighbours are listed, so longer bonds may be left out.", "The remaining notes are on the crystal's structure and ground state.", "Nd is calculated as trivalent, with its 4f electrons held in the core, so their moment and levels are left out. Its PAW file is pslibrary's, regenerated with an added f projector that was set by agreement with VASP.", "The gap in r²SCAN is usually too narrow, but the 4f levels that are left out, above all Pr's and Tb's, can really lie inside a wide gap, and make the real one narrower still."], "caution": "Some of these results are doubtful; see the notes after them.", "values": {"stable_charges": null, "transition_levels": null, "formation_energy_with_fermi_level_at_valence_band_top_eV": null, "formation_energy_with_fermi_level_in_mid_gap_eV": null}, "structure": {"origin_choice": 2, "cell": {"a": 3.722, "c": 13.024}, "sites": [["Na", "2c", 0.25, 0.25, 0.0825], ["Nd", "2c", 0.25, 0.25, 0.3912], ["Ti", "2c", 0.25, 0.25, 0.773], ["O", "2c", 0.25, 0.25, 0.5704], ["O", "2c", 0.25, 0.25, 0.9071], ["O", "4f", 0.75, 0.25, 0.2645]], "relaxed_in": "r²SCAN", "starting_structure": "a calculated one from the Materials Project"}, "ground_state": {"method": "r²SCAN", "program": "our DFT code", "energy_above_hull_meV_per_atom": 0, "magnetic_order_without_4f_moments": "none"}, "notes_on_the_results": {"notes": ["The perfect crystal gains by a distortion that a defect or a carrier set off in another calculation, so it is probably unstable at 0 K, and these numbers are for the undistorted form.", "The band edges are HSE06's, by our DFT code, 4.3 eV apart. Aligned by the mean electrostatic potential, HSE06's valence-band top lies 0.73 eV below r²SCAN's, and its conduction-band bottom 0.53 eV above r²SCAN's, whose gap is 3.03 eV with the supercell's settings. The 4f electrons of Nd are held in the core, so any band edge, level or trapping that they would bring is left out. Unless it is said below, a deep level stays put while those edges move, so its depth changes by that edge's shift.", "The defect's levels aren't settled, since at a charge of −1 a run didn't finish or didn't settle.", "The study goes on without counting those runs of the defect, so none of the numbers below is settled. As the Fermi level rises through the gap, the defect's charge goes from +1 to 0. (+1/0) lies 3.37 eV above the valence-band top and 0.91 eV below the conduction-band bottom: its electron traps itself on a single Ti (one with 6 O neighbours). That comes from the closed shell's own orbital, counted from the band edge, which avoids the self-interaction that spreads such a carrier. This level moves with that edge, so HSE06's shift is no part of its depth. A missing state could only deepen the donor level.", "At a charge of +1, it has 6 O at 1.82 to 2.28 Å, where Nd had 9 O at 2.33 to 2.68 Å (of which 3 O are now 3.18 to 3.50 Å away), and lies 0.7 Å off the site. At a charge of 0 the defect has the trapped electron. 88% of its orbital is on one Ti. The Ti's 6 bonds to O, of 1.82 to 2.28 Å, change by between −0.08 and +0.21 Å.", "Formation energy, not settled: 0.22 eV with the Fermi level in mid-gap (−1.92 eV at the valence-band top and 1.45 eV at the conduction-band bottom), under the conditions of growth that favour the defect most, with chemical potentials, counted from the elements at 0 K, of −0.79 eV for Ti and −1.93 eV for Nd, in equilibrium with solid Na₆Ti₇O₁₄ (structure by analogy) and solid NaNdTi₂O₆ from our own calculations. Under the conditions that favour it least, it costs 2.51 eV more. Where the energy is below zero, the defect would form until it had moved the Fermi level.", "At a charge of 0 the defect can capture a hole from the valence-band top, which frees 3.37 eV. Its luminescence isn't settled, since its levels aren't, so these numbers are only for information. The atoms then move, by 2.3 amu^½ Å in mass-weighted distance, and give 1.09 eV to phonons, so the emission peaks at 2.28 eV. Of that relaxation, 0.34 eV is the correction for the cell's size, mostly for the ions' polarisation beyond it. The motion and its forces are only those within the cell. By the forces that set off that motion, the phonons' mean energy is 58 meV, and so the Huang–Rhys factor is 19. That makes the band 0.59 eV wide at half its height in the cold, and 0.66 eV at 300 K. The two states' parabolas cross 1.2 eV up, which is the classical barrier to capture without light. Any error in HSE06's gap passes into these energies.", "At a charge of −1 at least one starting structure didn't settle, or rearranged the whole cell, and is left out. Where Ti has a partly filled d or f shell, its levels are less sure, since r²SCAN misplaces such a shell. At a charge of −1 the extra electrons spread widely from each of the search's usual starting structures that settled in PBEsol, whose conduction band lies too low. So four distorted starting structures were relaxed again at a k-point where that band lies 0.55 eV higher. None gave a settled structure with those electrons localised in the gap. A DX centre isn't ruled out."], "on_the_method": {"known_error": "This sort of defect wasn't checked systematically, but donors' levels deeper than 0.1 eV were 0.4 eV from measured ones on average, and anion vacancies' 0.6 eV; formation energies were 0.5 eV off for Schottky and Frenkel pairs, nearly all in halides, and a like calculation of neutral oxygen vacancies was 0.8 eV off."}}, "run_times": {"this_property": ["Our DFT code, r²SCAN single point (14 atoms, 50 k-points): 7 s on 4 vCPUs (AMD EPYC).", "Our DFT code, HSE06 single point with band energies (14 atoms, 36 k-points, bands at 1 k-point): 48 s on 16 vCPUs (AMD EPYC).", "Our DFT code, r²SCAN single point with band energies (14 atoms, 128 k-points, bands at 4 k-points): 8 s on 4 vCPUs (AMD EPYC).", "Our DFT code, r²SCAN DFPT Γ-point phonons, permittivity and Born charges with their ground state (14 atoms, 50 k-points, 144-point k-mesh for the field's response in a reduced basis, 288-point k-mesh for the sum of the electric susceptibility): 3.0 min on 16 vCPUs (AMD EPYC).", "pydefect, finite-size charge corrections, 18 runs: 2 to 5 s each on 4 vCPUs, summing to 59 s.", "Its runs, timed or not, include those on the perfect crystal, and any on an element, but not those behind its hull of competing phases."]}}